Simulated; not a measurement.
{"formula": "TiNb2Bi", "space_group": "Cmcm", "property": "plasma frequency and Fermi velocity", "method": {"name": "r²SCAN", "program": "The DFT code and BoltzTraP2 26.3.1", "known_error": "In our tests on 28 metals, its plasma frequencies missed the measured ones by 13% in the median and were mostly too high, most of all in the magnets Fe and FeSn, at 1.7 and 2.6 times the measured."}, "notes": ["BoltzTraP2 interpolated the bands from 1328 irreducible k-points. The sums over the Fermi surface are at 300 K, without spin–orbit coupling. The plasma frequency is Drude's, unscreened. All electrons are taken to have one mean free path λ, which isn't calculated. Correlations that make electrons heavier are left out.", "These are the figures of the magnetic order that is given, and can change much with that order."], "caution": "The crystal's structure or ground state is in some doubt; see the notes after the results.", "structure": {"cell": {"a": 3.604, "b": 19.33, "c": 4.608}, "sites": [["Ti", "4c", 0, 0.1749, 0.25], ["Nb", "4c", 0, 0.563, 0.25], ["Nb", "4c", 0, 0.9479, 0.25], ["Bi", "4c", 0, 0.3267, 0.25]], "relaxed_in": "r²SCAN", "starting_structure": "a calculated one from the Alexandria database"}, "values": {"plasma_frequency_eV": 2.38, "rms_fermi_velocity_1e5_m_per_s": 2.28, "resistivity_times_mean_free_path_1e-16_ohm_m2": 22.8, "lowest_plasma_frequency_eV": 1.88, "highest_plasma_frequency_eV": 2.78, "resistivity_times_mean_free_path_along_best_axis_1e-16_ohm_m2": 17.9, "resistivity_times_mean_free_path_along_worst_axis_1e-16_ohm_m2": 31.9}, "ground_state": {"method": "r²SCAN", "program": "dft", "energy_above_hull_meV_per_atom": 19, "magnetic_order": "antiferromagnetic"}, "notes_on_the_results": {"notes": ["The plasma frequency is 2.78 eV along a, 2.40 along c and 1.88 along b, with a root mean square of 2.38. On their own k-mesh, these sums have 0.84 states per eV and atom at the Fermi level.", "The resistivity times λ is 17.9 × 10⁻¹⁶ Ω m² along a, 22.5 along c and 31.9 along b, with a harmonic mean of 22.8.", "The remaining notes are on the crystal's structure and ground state.", "Only some starts reach its moments, and DFT often gives such a metal moments that the real one lacks, so this one's may not be real.", "In its magnetic order, a distortion strains the crystal by up to 0.3% and shifts atoms by up to 0.03 Å, which is averaged out in the structure that is given."]}, "run_times": {"this_property": ["r²SCAN single point with band energies, 9 runs (16 atoms, 280 k-points, spin-polarised): from 53 s (bands at 72 k-points) to 2.0 min (bands at 320 k-points) on 16 vCPUs (AMD EPYC), summing to 14 min.", "BoltzTraP2, band interpolation and Boltzmann transport, 4 runs (16 atoms, 22 bands): from 3 s (72 irreducible k-points) to 9 s (1,328 irreducible k-points) on 4 vCPUs (Intel Xeon), summing to 19 s.", "Together these used 3.6 vCPU-hours."]}}